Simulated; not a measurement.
{"material": "amorphous SiO₂/largely crystalline HfO₂ with an oxide layer of Sn, at 10.9×10¹⁴ cations/cm²", "family": "thinner and thicker dipole layers between amorphous silica and largely crystalline hafnia", "design": {"dopant": "Sn", "codopant": null, "share": 50, "cations": 12}, "added_cations_1e14_per_cm2": {"Sn": 10.88}, "method": "Learned potentials made this structure. NEP89 quenched the two films, and PET-MAD relaxed them, and then, with every mass set to 25 u, melted the middle of the stack at 5000 K, held it at 3200 K for 4.5 ps, cooled it to 1400 K in 9 ps and then to 100 K, and relaxed it. r²SCAN at 500 eV (PAW, Γ point, dipole correction) then relaxed it for up to 12 steps, towards 0.12 eV/Å. Atoms tagged 0 stayed where the potentials put them, and those tagged 2 moved as one body. The undoped stacks' and crystalline oxides' values were calculated beforehand in the DFT code, with the same PAW files. A threshold shift is the vacuum step of a blank, which is the same stack with a layer of HfO₂, less this stack's. The blank's layer has as many cations as this one. What HSE06 adds to the blank is taken from a blank with eight. No cell was tested for whether bonds still join the silica to the hafnia.", "check_against_measurements": "At this dose the method failed its check. With La, Al and Y, mean shifts from the blank were 0.37 V off, where predicting no shift gives 0.29, though the three came out in the measured order. From the stack with no layer, which wasn't the check's zero, they were 0.20 V off. The measured values were interpolated or scaled from other doses, and the other elements and quantities are unchecked at this one. No measured shift was compared for Sn.", "limits": "There is no silicon channel, gate metal or fixed charge, and the layer was put at the interface by hand. The potentials have no explicit long-range electrostatics. PET-MAD's energies favour large dipoles more than r²SCAN's do, so it probably exaggerates differences between layers. The slab's free faces can set its gap. The melt's height is fixed by an assumed volume for each oxide, which the added thickness mostly repeats.", "note": "This is one small glass. Its step scatters from glass to glass by 0.6 to 1.2 V, depending on the layer, so only the mean of many is a prediction. A state's shares are as the DFT code divides it among the atoms, and another division would give other shares.", "zero_of_the_shifts": "The blank only adds HfO₂ to HfO₂, which should shift nothing, yet its vacuum step lies 0.41 ± 0.05 V from that of the stack with no layer, for an unknown cause. So the zero of these shifts is unsure by about that much, and those from the blank were mostly more negative than the measured ones.", "threshold_shift_of_all_cells_V": {"mean": 0.073, "standard_error": 0.07, "cells": 122, "mean_from_the_stack_with_no_layer": 0.473}, "r2SCAN": {"vacuum_step_hafnia_less_silica_eV": -1.192, "slab_gap_eV": 1.692, "highest_filled_state_shares": {"O": 0.96, "Si": 0.0, "Hf": 0.04, "Sn": 0.0}, "lowest_empty_state_shares": {"O": 0.57, "Si": 0.02, "Hf": 0.02, "Sn": 0.38}, "threshold_shift_V": -0.357, "largest_force_left_eV_per_angstrom": 2.981, "dopants": {"Sn": {"effective_coordination_number": 4.93, "oxygen_bond_angstrom": 2.034, "share_of_its_oxygens_on_Si": 0.27, "share_of_its_oxygens_on_Hf": 0.46}}, "Si_O_Si_bridges": 43, "oxygens_on_one_Si": 10, "O_O_bonds": 0}, "structure_from_the_learned_potentials": {"cell_angstrom": [10.5, 10.5, 31.0], "elements": "O Si O Si O O O Si O O Si Si O O Si Si O Si O Si O O O O O O Si O O Si Si O Si O O O O O O O O O Si O Si Si Si Si O O O O O O O O Si Si O O O O Si Si O O Si O O O O Si O O Hf O Hf O O O O O O O Hf Hf O Hf O O O O O O O O O O O Hf O Hf O O O Hf Hf O Hf O Hf O O O O Hf O O O O O Hf Hf Hf O Hf O Hf O O O O O Hf Hf O Hf Hf Hf O Hf O Hf O O O O O O O Sn Sn O O O O O Sn O O O O O Sn Sn Sn O O Sn Sn O Sn O Sn O O Sn O O Sn", "tags": "100110101110011100010110001110011100100000011001011110001000101100111110121121111111111222122111222222212111222122212121222111112221211222211122111111111111111111111111111111111111", "positions_angstrom": [[6.05, 1.252, 12.436], [8.084, 5.656, 6.765], [2.458, 1.23, 7.961], [2.313, 0.085, 11.786], [4.086, 6.7, 10.192], [4.621, 7.228, 5.67], [2.558, 3.04, 9.99], [8.967, 0.831, 7.349], [3.151, 9.17, 11.547], [6.285, 8.241, 10.777], [3.113, 2.943, 11.508], [7.81, 8.662, 6.966], [7.625, 8.585, 8.599], [8.377, 6.568, 10.766], [3.227, 7.5, 11.366], [6.765, 9.37, 9.746], [8.011, 5.58, 8.393], [2.859, 3.557, 5.932], [8.404, 7.239, 6.438], [7.276, 7.295, 11.666], [5.014, 1.647, 7.408], [9.576, 4.118, 12.844], [9.247, 1.846, 11.425], [6.356, 9.006, 6.334], [0.539, 3.223, 8.129], [4.599, 8.04, 8.133], [5.985, 2.579, 11.445], [9.364, 4.238, 10.225], [8.087, 8.204, 12.698], [5.016, 5.669, 6.084], [3.93, 6.607, 8.559], [7.543, 10.46, 10.696], [1.222, 7.38, 9.385], [2.147, 3.887, 12.355], [9.648, 1.973, 6.4], [4.716, 5.544, 7.662], [1.468, 0.581, 10.471], [10.43, 6.488, 9.117], [6.643, 5.344, 6.0], [5.637, 10.237, 8.923], [2.336, 6.854, 8.317], [2.965, 3.714, 7.543], [6.07, 1.26, 8.554], [7.273, 3.505, 11.733], [5.166, 6.489, 13.473], [10.417, 3.417, 6.611], [4.815, 8.59, 6.604], [8.8, 0.294, 11.697], [9.85, 0.458, 8.644], [9.891, 9.79, 11.06], [8.83, 0.17, 13.359], [3.271, 1.384, 11.992], [1.698, 7.125, 10.932], [3.967, 4.629, 5.337], [7.546, 1.38, 7.907], [0.984, 8.976, 9.209], [5.059, 3.817, 15.214], [3.644, 0.997, 6.819], [3.87, 9.921, 6.389], [9.304, 4.615, 6.38], [4.647, 3.462, 11.687], [1.226, 3.705, 5.628], [9.075, 5.718, 9.61], [8.885, 3.434, 11.554], [8.76, 9.914, 6.561], [3.258, 1.998, 5.572], [0.259, 10.259, 9.778], [0.805, 2.824, 14.931], [5.956, 2.173, 9.877], [4.098, 1.741, 17.422], [1.359, 0.026, 13.09], [2.073, 2.758, 8.496], [1.285, 2.357, 22.068], [3.036, 9.163, 23.841], [8.353, 3.976, 20.09], [8.223, 7.804, 22.104], [1.283, 8.049, 24.127], [9.766, 8.09, 20.047], [1.717, 7.176, 19.391], [3.504, 3.42, 15.079], [0.073, 9.038, 14.982], [7.999, 5.376, 21.45], [4.921, 2.606, 22.084], [10.177, 5.205, 20.162], [2.869, 0.787, 21.604], [5.014, 9.147, 19.998], [4.325, 7.06, 19.454], [10.034, 0.136, 25.23], [8.282, 4.234, 25.656], [4.781, 4.233, 25.663], [6.693, 7.993, 20.096], [8.285, 1.428, 25.605], [1.286, 9.488, 25.653], [4.787, 7.941, 21.95], [6.67, 2.724, 20.002], [3.005, 9.203, 20.529], [10.033, 9.164, 23.84], [8.282, 9.486, 25.656], [4.783, 6.676, 25.606], [3.035, 5.383, 25.232], [10.03, 1.386, 23.645], [3.036, 0.133, 25.232], [1.28, 6.678, 25.598], [8.338, 2.671, 21.98], [1.279, 1.429, 25.602], [10.035, 1.411, 21.492], [9.822, 6.71, 21.528], [2.437, 5.007, 20.466], [6.534, 0.134, 25.232], [3.036, 3.914, 23.841], [8.282, 2.798, 24.13], [8.332, 0.13, 21.44], [6.53, 3.915, 23.842], [3.035, 1.387, 23.65], [4.784, 9.484, 25.659], [1.172, 5.374, 18.823], [6.528, 6.637, 23.65], [8.05, 8.648, 17.797], [6.531, 9.165, 23.84], [0.981, 10.434, 21.335], [10.033, 6.636, 23.645], [8.282, 8.049, 24.129], [6.532, 5.383, 25.234], [1.063, 9.142, 19.752], [0.01, 6.478, 17.343], [8.203, 9.404, 19.709], [6.064, 2.545, 15.03], [5.929, 2.595, 18.073], [1.286, 4.236, 25.655], [3.035, 6.637, 23.648], [4.787, 1.427, 25.608], [4.963, 4.167, 19.101], [8.285, 6.675, 25.6], [3.085, 6.903, 21.184], [6.43, 6.644, 21.603], [10.034, 3.912, 23.84], [4.783, 8.047, 24.131], [1.285, 2.798, 24.128], [10.034, 5.384, 25.229], [1.219, 7.53, 21.942], [6.582, 1.274, 21.453], [1.749, 10.132, 18.238], [4.782, 2.796, 24.132], [6.532, 1.389, 23.648], [0.841, 3.135, 17.793], [6.059, 6.848, 17.069], [5.551, 7.745, 14.395], [5.485, 4.204, 16.757], [9.83, 0.078, 19.156], [2.115, 0.939, 15.849], [0.482, 0.728, 14.688], [0.988, 7.429, 15.818], [4.602, 10.195, 15.309], [6.484, 0.108, 19.586], [3.188, 2.028, 20.146], [4.802, 9.34, 17.84], [4.877, 0.09, 21.521], [8.654, 8.831, 14.426], [8.564, 7.1, 15.425], [2.716, 8.26, 16.244], [4.748, 5.441, 21.6], [9.757, 2.562, 19.795], [5.209, 5.117, 14.314], [3.968, 3.755, 20.794], [5.715, 8.606, 16.155], [3.203, 10.196, 16.934], [7.834, 2.29, 17.696], [7.124, 9.865, 15.283], [2.421, 2.844, 16.606], [9.768, 1.699, 17.907], [2.77, 4.979, 17.473], [5.972, 0.744, 14.302], [7.959, 5.179, 18.484], [4.601, 5.76, 17.956], [1.174, 6.055, 14.452], [3.74, 6.835, 12.749], [8.327, 6.749, 17.368], [6.304, 6.237, 12.361], [9.671, 0.84, 16.133], [0.822, 4.322, 13.675]]}, "structure_after_r2SCAN": {"cell_angstrom": [10.5, 10.5, 31.0], "elements": "O Si O Si O O O Si O O Si Si O O Si Si O Si O Si O O O O O O Si O O Si Si O Si O O O O O O O O O Si O Si Si Si Si O O O O O O O O Si Si O O O O Si Si O O Si O O O O Si O O Hf O Hf O O O O O O O Hf Hf O Hf O O O O O O O O O O O Hf O Hf O O O Hf Hf O Hf O Hf O O O O Hf O O O O O Hf Hf Hf O Hf O Hf O O O O O Hf Hf O Hf Hf Hf O Hf O Hf O O O O O O O Sn Sn O O O O O Sn O O O O O Sn Sn Sn O O Sn Sn O Sn O Sn O O Sn O O Sn", "tags": "100110101110011100010110001110011100100000011001011110001000101100111110121121111111111222122111222222212111222122212121222111112221211222211122111111111111111111111111111111111111", "positions_angstrom": [[6.029, 1.262, 12.476], [8.084, 5.656, 6.765], [2.458, 1.23, 7.961], [2.226, 0.067, 11.787], [4.074, 6.704, 10.195], [4.621, 7.228, 5.67], [2.586, 2.978, 9.987], [8.967, 0.831, 7.349], [3.149, 9.237, 11.464], [6.23, 8.191, 10.748], [3.102, 2.899, 11.508], [7.81, 8.662, 6.966], [7.625, 8.585, 8.599], [8.329, 6.571, 10.798], [3.216, 7.568, 11.325], [6.729, 9.333, 9.736], [8.011, 5.58, 8.393], [2.859, 3.557, 5.932], [8.404, 7.239, 6.438], [7.202, 7.276, 11.697], [5.014, 1.647, 7.408], [9.624, 4.007, 12.781], [9.225, 1.818, 11.279], [6.356, 9.006, 6.334], [0.539, 3.223, 8.129], [4.599, 8.04, 8.133], [5.975, 2.562, 11.442], [9.338, 4.251, 10.192], [7.937, 8.26, 12.724], [5.016, 5.669, 6.084], [3.93, 6.607, 8.559], [7.474, 10.428, 10.7], [1.217, 7.382, 9.379], [2.108, 3.81, 12.339], [9.648, 1.973, 6.4], [4.716, 5.544, 7.662], [1.428, 0.613, 10.471], [10.43, 6.488, 9.117], [6.643, 5.344, 6.0], [5.637, 10.237, 8.923], [2.336, 6.854, 8.317], [2.965, 3.714, 7.543], [6.07, 1.26, 8.554], [7.27, 3.472, 11.713], [5.06, 6.511, 13.498], [10.417, 3.417, 6.611], [4.815, 8.59, 6.604], [8.761, 0.295, 11.615], [9.85, 0.458, 8.644], [9.85, 9.765, 11.022], [8.785, 0.235, 13.275], [3.254, 1.334, 12.088], [1.695, 7.16, 10.923], [3.967, 4.629, 5.337], [7.546, 1.38, 7.907], [0.984, 8.976, 9.209], [4.159, 3.877, 15.018], [3.644, 0.997, 6.819], [3.87, 9.921, 6.389], [9.304, 4.615, 6.38], [4.623, 3.422, 11.69], [1.226, 3.705, 5.628], [9.056, 5.74, 9.625], [8.889, 3.408, 11.507], [8.76, 9.914, 6.561], [3.258, 1.998, 5.572], [0.246, 10.253, 9.77], [0.236, 2.563, 14.877], [5.936, 2.171, 9.871], [3.45, 1.85, 17.345], [1.276, -0.019, 13.065], [2.073, 2.758, 8.496], [0.402, 2.302, 21.883], [2.152, 9.137, 23.656], [7.52, 3.861, 19.986], [7.368, 7.812, 21.865], [0.4, 8.023, 23.941], [8.856, 7.837, 19.733], [0.825, 7.005, 19.345], [2.523, 3.698, 15.042], [-0.329, 8.966, 14.746], [7.117, 5.338, 21.267], [4.129, 2.6, 21.882], [9.345, 4.988, 20.154], [1.958, 0.745, 21.394], [4.113, 9.07, 19.882], [3.383, 7.049, 19.333], [9.151, 0.11, 25.044], [7.4, 4.208, 25.47], [3.898, 4.207, 25.478], [5.786, 7.842, 19.862], [7.402, 1.402, 25.419], [0.403, 9.462, 25.468], [3.914, 7.911, 21.773], [5.858, 2.586, 19.731], [2.094, 9.191, 20.355], [9.15, 9.137, 23.655], [7.399, 9.459, 25.47], [3.9, 6.65, 25.421], [2.152, 5.357, 25.046], [9.148, 1.36, 23.46], [2.152, 0.106, 25.047], [0.397, 6.651, 25.413], [7.457, 2.636, 21.79], [0.396, 1.403, 25.417], [9.18, 1.364, 21.338], [8.948, 6.609, 21.35], [1.597, 4.902, 20.446], [5.651, 0.108, 25.046], [2.153, 3.888, 23.655], [7.399, 2.772, 23.944], [7.487, 0.066, 21.335], [5.646, 3.888, 23.657], [2.152, 1.36, 23.464], [3.901, 9.458, 25.474], [0.347, 5.153, 18.778], [5.645, 6.611, 23.464], [7.052, 8.614, 17.536], [5.648, 9.139, 23.654], [0.061, 10.391, 21.067], [9.15, 6.61, 23.46], [7.399, 8.023, 23.944], [5.649, 5.356, 25.048], [0.162, 8.995, 19.548], [-0.806, 6.192, 17.387], [7.331, 9.272, 19.778], [4.859, 2.417, 14.896], [5.178, 2.734, 17.763], [0.403, 4.209, 25.47], [2.152, 6.611, 23.463], [3.904, 1.401, 25.423], [4.294, 4.292, 18.96], [7.402, 6.648, 25.414], [2.181, 6.822, 21.072], [5.539, 6.57, 21.425], [9.152, 3.886, 23.655], [3.9, 8.02, 23.945], [0.402, 2.772, 23.943], [9.151, 5.357, 25.043], [0.305, 7.525, 21.78], [5.679, 1.219, 21.259], [0.896, 9.821, 17.964], [3.9, 2.77, 23.947], [5.649, 1.362, 23.463], [0.044, 2.888, 17.689], [5.317, 6.791, 17.048], [5.633, 7.592, 14.567], [4.625, 4.304, 16.524], [8.9, -0.177, 18.917], [1.627, 0.727, 15.742], [0.009, 0.58, 14.498], [-0.058, 7.139, 15.698], [3.974, 9.87, 15.168], [5.654, -0.077, 19.544], [2.322, 2.017, 19.978], [3.986, 9.259, 17.713], [3.956, 0.068, 21.369], [8.16, 9.043, 14.459], [8.487, 7.264, 15.532], [1.826, 7.706, 16.239], [3.884, 5.402, 21.474], [8.838, 2.372, 19.579], [4.632, 5.041, 14.069], [3.204, 3.719, 20.56], [5.402, 8.707, 16.278], [2.322, 9.583, 16.624], [7.014, 2.082, 17.317], [6.537, 10.079, 15.065], [1.72, 2.594, 16.63], [8.903, 1.484, 17.688], [1.948, 4.82, 17.514], [5.078, 0.666, 14.071], [7.183, 4.968, 18.285], [3.704, 5.826, 17.786], [0.635, 5.875, 14.404], [3.724, 7.071, 12.763], [7.569, 6.622, 17.313], [6.245, 6.211, 12.435], [9.162, 0.501, 16.001], [0.831, 4.069, 13.765]]}, "run_times": ["melt and quench of 2 cells with the learned potential PET-MAD, 64 runs (180 atoms): 2,368 to 6,278 s each on 4 vCPUs (AMD EPYC, Intel Xeon).", "r²SCAN relaxation, 126 runs (180 atoms): 95 to 953 s each on 16 vCPUs (AMD EPYC, Intel Xeon).", "HSE06 single point, 4 runs (180 atoms): 495 to 912 s each on 16 vCPUs (AMD EPYC, Intel Xeon)."]}